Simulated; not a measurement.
{"formula": "SnF2", "space_group": "C2/c", "property": "electric field gradients and quadrupole couplings", "method": {"name": "r²SCAN", "program": "dft", "known_error": "In our tests on 74 crystals, 83 quadrupole couplings of various elements lay typically 10% from the measured ones, and within 25% four times in five, though small ones can be far off."}, "notes": ["The gradients are for atoms at rest. Vzz is the tensor's principal value of largest size. A site's number counts its element's sites in the structure's order.", "Spin–orbit coupling is left out, which can move the gradients at and beside Sn. In our tests it moved some heavy elements' by next to nothing, and Bi's in Bi₂Se₃ by over half.", "The remaining notes are on the crystal's structure and ground state.", "The gap of a halide in r²SCAN is typically 25 to 35% too narrow, by our tests."], "structure": {"cell": {"a": 13.313, "b": 4.889, "c": 13.771, "beta": 109.55}, "sites": [["Sn", "8f", 0.1178, 0.0292, 0.1859], ["Sn", "8f", 0.1273, 0.489, 0.9415], ["F", "8f", 0.0278, 0.3172, 0.5814], ["F", "8f", 0.1144, 0.2147, 0.8196], ["F", "8f", 0.1784, 0.1588, 0.0424], ["F", "8f", 0.2376, 0.2447, 0.6932]], "relaxed_in": "r²SCAN", "starting_structure": "a measured one from the Crystallography Open Database"}, "values": {"sites": {"Sn1": {"Vzz_1e21_V_per_m2": -23.0, "asymmetry": 0.05}, "Sn2": {"Vzz_1e21_V_per_m2": -22.2, "asymmetry": 0.17}, "F1": {"Vzz_1e21_V_per_m2": 7.44, "asymmetry": 0.5, "Vzz_axis": "at 18° to its shortest bond (to Sn)"}, "F2": {"Vzz_1e21_V_per_m2": 11.3, "asymmetry": 0.11, "Vzz_axis": "towards a neighbouring Sn"}, "F3": {"Vzz_1e21_V_per_m2": 7.23, "asymmetry": 0.65, "Vzz_axis": "towards a neighbouring Sn"}, "F4": {"Vzz_1e21_V_per_m2": 10.2, "asymmetry": 0.25, "Vzz_axis": "towards a neighbouring Sn"}}}, "ground_state": {"method": "r²SCAN", "program": "dft", "energy_above_hull_meV_per_atom": 0, "magnetic_order": "none"}, "notes_on_the_results": {"notes": ["By Löwdin's projections, F1's p orbital along the axis of Vzz holds 1.79 electrons, and the two across it 1.92 each on average; F2's p orbital along the axis of Vzz holds 1.75 electrons, and the two across it 1.94 each on average; F4's p orbital along the axis of Vzz holds 1.76 electrons, and the two across it 1.93 each on average. These counts move charge from anions to cations, so they compare only between sites with like neighbours, and to about 0.03 electron. In our tests an imbalance of under 0.2 electron followed the gradient poorly."]}, "run_times": {"this_property": ["r²SCAN single point with electric field gradients (24 atoms, 120 k-points): 10 s on 16 vCPUs (AMD EPYC).", "r²SCAN single point (24 atoms, 120 k-points): 13 s on 16 vCPUs (AMD EPYC).", "Together these used 6.1 vCPU-minutes."]}}